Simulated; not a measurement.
{"formula": "Ba3Pd2Sb3", "space_group": "Cmcm", "property": "plasma frequency and Fermi velocity", "method": {"name": "r²SCAN+rVV10", "program": "The DFT code and BoltzTraP2 26.3.1", "known_error": "In our tests on 28 metals, its plasma frequencies missed the measured ones by 13% in the median and were mostly too high, most of all in the magnets Fe and FeSn, at 1.7 and 2.6 times the measured."}, "notes": ["BoltzTraP2 interpolated the bands from 574 irreducible k-points. The sums over the Fermi surface are at 300 K, without spin–orbit coupling. The plasma frequency is Drude's, unscreened. All electrons are taken to have one mean free path λ, which isn't calculated. Correlations that make electrons heavier are left out."], "caution": "The crystal's structure or ground state is in some doubt; see the notes after the results.", "values": {"plasma_frequency_eV": 2.85, "rms_fermi_velocity_1e5_m_per_s": 4.82, "resistivity_times_mean_free_path_1e-16_ohm_m2": 30.5, "lowest_plasma_frequency_eV": 1.98, "highest_plasma_frequency_eV": 3.69, "resistivity_times_mean_free_path_along_best_axis_1e-16_ohm_m2": 18.2, "resistivity_times_mean_free_path_along_worst_axis_1e-16_ohm_m2": 57.2}, "structure": {"cell": {"a": 4.717, "b": 12.525, "c": 16.478}, "sites": [["Ba", "4c", 0, 0.1416, 0.25], ["Ba", "8f", 0, 0.4276, 0.1043], ["Pd", "8f", 0, 0.2758, 0.5978], ["Sb", "4c", 0, 0.8385, 0.25], ["Sb", "8f", 0, 0.1526, 0.0408]], "relaxed_in": "r²SCAN+rVV10", "starting_structure": "a calculated one from the Alexandria database"}, "ground_state": {"method": "r²SCAN+rVV10", "program": "dft", "energy_above_hull_meV_per_atom": 69, "magnetic_order": "none"}, "notes_on_the_results": {"notes": ["The plasma frequency is 3.69 eV along a, 2.63 along c and 1.98 along b, with a root mean square of 2.85. On their own k-mesh, these sums have 0.41 states per eV and atom at the Fermi level.", "The resistivity times λ is 18.2 × 10⁻¹⁶ Ω m² along a, 38.8 along c and 57.2 along b, with a harmonic mean of 30.5.", "The remaining notes are on the crystal's structure and ground state.", "Another structure of this formula, one from Alexandria in space group Cmcm too but with its atoms arranged differently, lies 49 meV per atom below the crystal."]}, "run_times": {"this_property": ["r²SCAN+rVV10 single point with band energies, 7 runs (16 atoms, 120 k-points): from 25 s (bands at 42 k-points) to 99 s (bands at 574 k-points) on 16 vCPUs, summing to 6.1 min.", "BoltzTraP2, band interpolation and Boltzmann transport, 4 runs (16 atoms, 10 bands): from 2 s (42 irreducible k-points) to 4 s (574 irreducible k-points) on 4 vCPUs (AMD EPYC), summing to 11 s.", "Together these used 98 vCPU-minutes."]}}